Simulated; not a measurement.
{"formula": "HfTi3Zn8", "space_group": "P3m1", "property": "Bader charges", "method": {"name": "r²SCAN, with Bader's analysis of the density", "program": "our DFT code", "known_error": "In our tests on over 100 crystals, our DFT code's and VASP's mean charges of an element differed by 0.01 e in the median, and by about 0.3 e at most, in perchlorates, where our DFT code's match a calculation with all the electrons."}, "notes": ["A Bader charge is not an oxidation state: in a salt it's usually smaller, and in an alloy it also counts how the atoms share the space.", "Our own script averages the atoms' charges, and gives any maximum of the density on a bond between two like atoms of a non-metal or metalloid to those atoms.", "Electrons between the atoms, as in an electride, count as an atom's unless the density has a maximum there.", "The values leave out spin–orbit coupling.", "The remaining notes are on the crystal's structure and ground state.", "r²SCAN can give a metal moments that are too large, or that the real one lacks, and can choose the wrong order."], "values": {"mean_charges_e": {"Hf": 1.19, "Ti": 1.08, "Zn": -0.55}, "mean_basin_volumes_Å3": {"Hf": 16.3, "Ti": 12.9, "Zn": 15.8}}, "structure": {"cell": {"a": 5.062, "c": 8.173}, "sites": [["Hf", "1a", 0, 0, 0], ["Ti", "1a", 0, 0, 0.3721], ["Ti", "1b", "1/3", "2/3", 0.5003], ["Ti", "1b", "1/3", "2/3", 0.8652], ["Zn", "1c", "2/3", "1/3", 0.436], ["Zn", "1c", "2/3", "1/3", 0.9348], ["Zn", "3d", 0.4953, 0.5047, 0.1874], ["Zn", "3d", 0.8378, 0.1622, 0.6829]], "relaxed_in": "r²SCAN", "starting_structure": "a calculated one from the Alexandria database"}, "ground_state": {"method": "r²SCAN", "program": "our DFT code", "energy_above_hull_meV_per_atom": 0, "magnetic_order": "ferromagnetic"}, "run_times": {"this_property": ["Our DFT code, r²SCAN single point with Bader charges (12 atoms, 600 k-points, spin-polarised): 64 s on 16 vCPUs (AMD EPYC)."]}}